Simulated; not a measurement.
{"reaction": "AlH2(SiMe3) → AlH2 + SiMe3", "what": "Loss of SiMe3 from dihydrido(trimethylsilyl)aluminium as a radical, in the gas", "ligands": {"SiMe3": "trimethylsilyl"}, "about": "Each species is calculated as one uncharged molecule in vacuum, in its lowest form found, whatever its form in a real solid, liquid or vapour. Molecules are chosen to fill series, and some have never been made.", "series": ["Loss of SiMe3 from MH2(SiMe3) as a radical, in the gas", "Loss of X from AlH2X as a radical, in the gas", "Loss of SiMe3 from Al(SiMe3)Z2 as a radical, in the gas"], "method": {"program": "The DFT code, in Gaussian basis sets, with all electrons and scalar relativity (X2C).", "structures": "Shapes, conformers and spins were searched with the learned potential OrbMol-v2. The lowest few of each spin were then relaxed in PBE0-D3(BJ), which also gave the harmonic vibrations. That used x2c-TZVPPall on C and H, and the energies' basis on other atoms.", "energies": "Single points on those structures, each with a search for lower electronic states, in x2c-TZVPPall (quadruple zeta from K on) with added diffuse functions, and with no counterpoise correction. Open shells are unrestricted, and so is a singlet where that lowers it. Each species has the spin that is lowest in ωB97M-V, which is the main method. ωB97M(2) is a double hybrid.", "CCSD(T)": "On restricted Hartree–Fock orbitals, in x2c-TZVPPall, plus MP2's change on going to x2c-QZVPPall with added diffuse functions. Hf to Hg instead have cc-pwCVTZ-PP and cc-pwCVQZ-PP, with core potentials. The valence is correlated, with any shells just under it, and the rest is frozen. It isn't extrapolated to a complete basis.", "thermal_terms": "An ideal gas at 1 bar, of rigid rotors with PBE0-D3(BJ)'s unscaled harmonic vibrations. The entropy of modes under about 100 cm⁻¹ is damped by Grimme's formula. Only one conformer counts, so entropies and free energies of floppy molecules are rough. All the methods share these terms, and the spin–orbit shift.", "charges_and_bond_orders": "Intrinsic charges and spin populations come from the DFT code's own form of intrinsic atomic orbitals, and bond orders are Wiberg–Mayer indices in similar orbitals.", "spin_orbit_coupling": "Only degenerate radicals' first-order lowering is counted, from their PBE0 orbitals, or for a free atom from the DFT code's built-in PBE atom."}, "check_against_measurements": "This reaction counts as unchecked, as the check had too few cases like it. On 36 measured main-group bond enthalpies (nearly all to H, halogens or alkyls, and none of them to Ga or In), ωB97M-V is off by a mean of 10 kJ/mol (3.1%), and passes the marks that were set beforehand.", "check_of_the_search": "Of 139 random reactions that were searched again, with 2.5 times the effort and other random starts, 0 of 263 species and 2 of 32 saddles came out over 4 kJ/mol lower. The largest fall in a barrier was 41 kJ/mol (13%). The reaction enthalpies moved by a mean of 0.1 kJ/mol (0.04%). That leaves out 1 whose repeat hadn't ended.", "products_less_reactants": {"enthalpy_at_298_K_kJ_per_mol": {"ωB97M-V": 291.8, "PBE0-D3(BJ)": 273.0, "r²SCAN-D4": 261.3, "ωB97M(2)": 286.0, "CCSD(T)": 285.8}, "agreement": "The 5 values agree on its sign. They span 31 kJ/mol, or 10% of ωB97M-V's.", "its_parts_kJ_per_mol": {"ωB97M-V electronic energy": 300.9, "spin–orbit shift": 0.0, "PBE0-D3(BJ) zero-point energy": -11.0, "heating to 298 K": 1.9}, "PBE0-D3(BJ)_entropy_at_298_K_J_per_mol_K": 143, "ωB97M-V_Gibbs_energy_at_1_bar_kJ_per_mol": {"298 K": 249, "500 K": 219, "700 K": 190}, "D3(BJ)_dispersion's_part_of_PBE0's_value_kJ_per_mol": 7.1}, "the_broken_bond_in_PBE0-D3(BJ)": {"ligand": "SiMe3", "distances_Å": {"Al–Si": 2.469}, "bond_order": 0.93, "relaxed_force_constant_N_per_m": 124, "ligand's_intrinsic_charge_e": -0.06, "ligand's_Bader_charge_e": -0.59, "electronic_energy_to_part_the_unrelaxed_fragments_kJ_per_mol": 283, "their_relaxation_afterwards_kJ_per_mol": {"the rest": 0, "the ligand": -2}}, "ceilings_on_the_rate": {"method": "A rough ceiling, as no path was searched: the equilibrium constant, times the rate at which the two products would rejoin if every collision of hard spheres 5 Å across did so, and at most kT/h. A barrier to rejoining, a change of spin or the need to line up makes the real rate lower, perhaps by powers of ten. It's the forward rate alone, in the high-pressure limit, so a small molecule at a reactor's pressure can be far slower, and a surface far faster. The rates aren't checked against measurements, and an error of 10 kJ/mol changes one 8-fold at 300 °C. The methods share their entropies, whose error can be tenfold too, and isn't in the spread.", "200 °C": {"log10_of_the_rate_per_s": {"ωB97M-V": -14.7, "PBE0-D3(BJ)": -12.6, "r²SCAN-D4": -11.3, "ωB97M(2)": -14.1, "CCSD(T)": -14.0}, "spread_across_methods_in_powers_of_ten": 3.4, "in_ωB97M-V": {"set_by": "the products' parting", "ΔH_kJ_per_mol": 290, "log10_of_the_prefactor_of_exp(−ΔH/RT)_per_s": 17.3}}, "300 °C": {"log10_of_the_rate_per_s": {"ωB97M-V": -9.1, "PBE0-D3(BJ)": -7.4, "r²SCAN-D4": -6.3, "ωB97M(2)": -8.6, "CCSD(T)": -8.6}, "spread_across_methods_in_powers_of_ten": 2.8, "in_ωB97M-V": {"set_by": "the products' parting", "ΔH_kJ_per_mol": 289, "log10_of_the_prefactor_of_exp(−ΔH/RT)_per_s": 17.2}}, "400 °C": {"log10_of_the_rate_per_s": {"ωB97M-V": -5.2, "PBE0-D3(BJ)": -3.7, "r²SCAN-D4": -2.8, "ωB97M(2)": -4.7, "CCSD(T)": -4.7}, "spread_across_methods_in_powers_of_ten": 2.4, "in_ωB97M-V": {"set_by": "the products' parting", "ΔH_kJ_per_mol": 287, "log10_of_the_prefactor_of_exp(−ΔH/RT)_per_s": 17.1}}}, "species": [{"species": "AlH2(SiMe3)", "name": "dihydrido(trimethylsilyl)aluminium", "formula": "C3H11AlSi", "spin": "singlet", "starts_relaxed": {"by the learned potential": 24, "by DFT, until clearly higher": 1}, "in_PBE0-D3(BJ)": {"bonds_to_the_centre": [{"ligand": "H", "count": 2, "distances_Å": {"Al–H": 1.595}, "bond_order": 0.93, "relaxed_force_constant_N_per_m": 200, "ligand's_intrinsic_charge_e": -0.22}, {"ligand": "SiMe3", "count": 1, "distances_Å": {"Al–Si": 2.469}, "bond_order": 0.93, "relaxed_force_constant_N_per_m": 124, "ligand's_intrinsic_charge_e": -0.06}], "angles_degrees": {"H–Al–H": [116], "H–Al–Si": [122]}, "centre's_charge_e": {"intrinsic": 0.5, "Bader": 2.08}, "dipole_moment_D": 1.16, "highest_filled_level_eV": -6.78, "orbital_gap_eV": 4.95, "zero_point_energy_kJ_per_mol": 324.9, "entropy_at_298_K_J_per_mol_K": 407, "strongest_harmonic_infrared_bands_[cm⁻¹,km/mol]": [[533, 137], [774, 443], [854, 87], [1267, 48], [1876, 491]], "atoms_Å": "Al 0.000 0.000 0.000; H -0.403 -0.472 -1.469; H -1.197 0.179 1.038; C 3.410 0.860 -0.824; Si 2.349 0.382 0.658; C 3.055 -1.205 1.398; C 2.480 1.741 1.957; H 4.454 0.985 -0.520; H 3.077 1.800 -1.269; H 3.376 0.093 -1.601; H 4.095 -1.044 1.697; H 3.038 -2.028 0.681; H 2.499 -1.519 2.284; H 2.128 2.700 1.572; H 1.890 1.501 2.844; H 3.520 1.868 2.269"}}, {"species": "AlH2", "name": "aluminium dihydride", "formula": "H2Al", "spin": "doublet", "⟨S²⟩_in_ωB97M-V": 0.751, "starts_relaxed": {"by the learned potential": 8, "by DFT, until clearly higher": 3}, "in_PBE0-D3(BJ)": {"bonds_to_the_centre": [{"ligand": "H", "count": 2, "distances_Å": {"Al–H": 1.601}, "bond_order": 0.94, "relaxed_force_constant_N_per_m": 193, "ligand's_intrinsic_charge_e": -0.22}], "angles_degrees": {"H–Al–H": [118]}, "centre's_charge_e": {"intrinsic": 0.43, "Bader": 1.45}, "centre's_intrinsic_spin_population": 0.88, "dipole_moment_D": 0.42, "highest_filled_level_eV": -5.61, "orbital_gap_eV": 3.4, "zero_point_energy_kJ_per_mol": 26.5, "entropy_at_298_K_J_per_mol_K": 214, "strongest_harmonic_infrared_bands_[cm⁻¹,km/mol]": [[760, 200], [1815, 93], [1857, 324]], "atoms_Å": "Al 0.000 0.000 0.000; H -0.313 0.909 1.281; H 1.532 -0.259 -0.386"}}, {"species": "SiMe3", "name": "trimethylsilyl radical", "formula": "C3H9Si", "smiles": "C[Si](C)C", "spin": "doublet", "⟨S²⟩_in_ωB97M-V": 0.751}], "run_times": ["search over shapes, conformers and spins, with the learned potential OrbMol-v2, 3 runs (3 to 16 atoms): 13 to 67 s each on 4 vCPUs (AMD EPYC, Intel Xeon).", "PBE0-D3(BJ) relaxations and vibrations, in the DFT code (16 atoms): 67 s on 8 vCPUs (AMD EPYC).", "single points in four functionals, with PBE0's charges and bond orders, in the DFT code (16 atoms): 106 s on 8 vCPUs (AMD EPYC).", "PBE0-D3(BJ) relaxations and vibrations, in the DFT code, 2 runs (3 to 13 atoms): 16 to 36 s each on 4 vCPUs (AMD EPYC).", "single points in four functionals, with PBE0's charges and bond orders, in the DFT code, 2 runs (3 to 13 atoms): 10 to 38 s each on 4 vCPUs (AMD EPYC).", "CCSD(T) in a triple-zeta basis, and MP2 in a quadruple-zeta one, in the DFT code, 2 runs (13 to 16 atoms): 44 to 49 s each on 16 vCPUs (AMD EPYC).", "CCSD(T) in a triple-zeta basis, and MP2 in a quadruple-zeta one, in the DFT code (3 atoms): 10 s on 4 vCPUs (AMD EPYC).", "PBE0-D3(BJ) single points of the two unrelaxed fragments, in the DFT code (3 atoms): 7 s on 4 vCPUs (AMD EPYC)."]}